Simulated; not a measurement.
{"formula": "Pd7CuSb2", "space_group": "I4/mmm", "property": "Mössbauer parameters", "of": {"nucleus": "121Sb"}, "method": {"name": "r²SCAN", "program": "dft", "known_error": "In our tests its isomer shifts missed 16 measured ones by 0.5 mm/s on average, and its quadrupole couplings missed 83 measured ones of various elements, three of them Sb's, by 10% in the median."}, "notes": ["The parameters are for atoms at rest. Velocities are for the γ ray of 37.13 keV. The coupling is eQVzz, for the ground level's tabulated quadrupole moment Q of −543 mb (Stone, IAEA, INDC(NDS)-0833, 2021).", "The isomer shift is against InSb, from the density at the nucleus by a straight line that is fitted to the measured shifts of 16 sites. In our tests that line put InSb itself at +0.47 mm/s, and not at zero. How well it ranks similar crystals hasn't been tested.", "Spin–orbit coupling is left out, which can move the gradients at and beside Sb. In our tests it moved some heavy elements' by next to nothing, and Bi's in Bi₂Se₃ by over half."], "structure": {"cell": {"a": 3.982, "c": 21.656}, "sites": [["Pd", "2a", 0, 0, 0], ["Pd", "4d", 0, 0.5, 0.25], ["Pd", "8g", 0, 0.5, 0.0863], ["Cu", "2b", 0, 0, 0.5], ["Sb", "4e", 0, 0, 0.1659]], "relaxed_in": "r²SCAN", "starting_structure": "a calculated one from the Alexandria database"}, "values": {"sites": {"Sb": {"isomer_shift_mm_per_s": 1.33, "quadrupole_coupling_mm_per_s": 3.74, "Vzz_1e21_V_per_m2": -8.54, "asymmetry": 0, "Vzz_axis": "along c"}}}, "ground_state": {"method": "r²SCAN", "program": "dft", "energy_above_hull_meV_per_atom": 86, "magnetic_order": "none"}, "notes_on_the_results": {"notes": ["By Löwdin's projections, Sb's valence shell holds 1.57 s and 3.27 p electrons, of which the p orbital along the axis of Vzz holds 1.15 electrons, and the two across it 1.06 each on average. These counts move charge from anions to cations, so they compare only between sites with like neighbours, and to about 0.03 electron. In our tests an imbalance of under 0.2 electron followed the gradient poorly. In a few test crystals an s electron was worth about −19 mm/s of shift, and a p electron +1."]}, "run_times": {"this_property": ["r²SCAN single point with electric field gradients (10 atoms, 2,304 k-points): 36 s on 16 vCPUs (Intel Xeon).", "r²SCAN single point with electric field gradients (10 atoms, 1,024 k-points): 68 s on 4 vCPUs (Intel Xeon).", "r²SCAN single point (10 atoms, 675 k-points): 63 s on 4 vCPUs (Intel Xeon).", "Together these used 18 vCPU-minutes."]}}